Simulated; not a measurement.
{"formula": "ThO2", "space_group": "Fm-3m", "property": "the band gap in LAK, TASK, mTASK or HLE17, semilocal stand-ins for a hybrid", "method": {"name": "a meta-GGA made for gaps, starting from the crystal as relaxed in r²SCAN", "program": "VASP 6.6.1", "settings": {"functional": "LAK"}, "run_in": "LAK", "in_general": "Each meta-GGA is self-consistent on the ground state's structure and magnetic order, without spin–orbit coupling. Against measured gaps, our mean signed errors for s–p semiconductors and for insulators over 4.5 eV were: TASK +0.1 and −0.5 eV, mTASK +0.4 and +0.5, LAK −0.2 and −2.4, HLE17 −0.3 and −1.7, and r²SCAN −0.6 and −2.5. All were low for oxides with empty d shells, and TASK averaged −0.7 in oxides and fluorides. VASP gives the levels, and our own scripts find the band edges. Any check in GPAW calls Libxc through a wrapper of our own for LAK and HLE17, and makes some of its PAW files afresh."}, "structure": {"cell": {"a": 5.602}, "sites": [["Th", "4a", 0, 0, 0], ["O", "8c", 0.25, 0.25, 0.25]], "relaxed_in": "r²SCAN", "starting_structure": "a measured one from the Crystallography Open Database"}, "values": {"band_gap_in_LAK_in_eV": 5.03, "excess_of_the_least_direct_gap_over_the_band_gap_in_LAK_in_eV": 0.08}, "notes_on_the_results": {"notes": ["Band gap in LAK, by VASP, on the structure that r²SCAN gave: 5.03 eV, indirect, from a point near k = (0.52, 0.52, 0) to a point near k = (0.67, 0.67, 0). At their nearest, the two edges' k-points lie 0.23 Å⁻¹ apart. The least direct gap is 5.11 eV, at a point near k = (0.6, 0.6, 0). Here k is in the reciprocal axes of the conventional cell.", "Band gap in r²SCAN itself, by our DFT code in the ground state: 4.91 eV, indirect, from a point near k = (0.52, 0.52, 0) to a point near k = (0.66, 0.66, 0)."]}, "run_times": {"this_calculation": ["VASP, LAK ground state and band-edge search (3 atoms, 6×6×6 k-mesh): 46 s on 16 vCPUs (AMD EPYC)."]}}